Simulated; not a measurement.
{"formula": "K2PdAs2", "space_group": "Cmcm", "property": "Bader charges", "method": {"name": "r²SCAN+rVV10, with Bader's analysis of the density", "program": "our DFT code", "known_error": "In our tests on over 100 crystals, our DFT code's and VASP's mean charges of an element differed by 0.01 e in the median, and by about 0.3 e at most, in perchlorates, where our DFT code's match a calculation with all the electrons."}, "notes": ["A Bader charge is not an oxidation state: in a salt it's usually smaller, and in an alloy it also counts how the atoms share the space.", "Our own script averages the atoms' charges, and gives any maximum of the density on a bond between two like atoms of a non-metal or metalloid to those atoms."], "caution": "The crystal's structure or ground state is in some doubt; see the notes after the results.", "values": {"mean_charges_e": {"K": 0.77, "Pd": -0.31, "As": -0.62}, "mean_basin_volumes_Å3": {"K": 22.5, "Pd": 22.3, "As": 34.9}}, "structure": {"cell": {"a": 6.437, "b": 14.308, "c": 5.954}, "sites": [["K", "4c", 0, 0.2046, 0.25], ["K", "4c", 0, 0.5821, 0.25], ["Pd", "4a", 0, 0, 0], ["As", "8g", 0.1871, 0.8869, 0.25]], "relaxed_in": "r²SCAN+rVV10", "starting_structure": "a calculated one from the Materials Project"}, "ground_state": {"method": "r²SCAN+rVV10", "program": "our DFT code", "energy_above_hull_meV_per_atom": 0, "magnetic_order": "none"}, "notes_on_the_results": {"notes": ["The remaining notes are on the crystal's structure and ground state.", "At its size, the gap in r²SCAN+rVV10 is typically 20 to 40% too narrow, by our tests, and can be under half the real one."]}, "run_times": {"this_property": ["Our DFT code, r²SCAN+rVV10 single point with Bader charges (10 atoms, 160 k-points): 25 s on 4 vCPUs (AMD EPYC)."]}}